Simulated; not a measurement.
{"series": "Ions by the loss of Me from MMe2(NC4H8), in the gas", "what_changes": "the central atom, M", "about": "These values are gathered from the members' own records, and the series may have further members that aren't given here. A pair of members is compared in the methods that have both. The methods disagree on it if two put it in opposite orders, each by more than any stated margin, and it's otherwise too close to tell if one is within that margin. Signs are counted likewise. A percentage is null where the mean size is within the margin. Agreement between methods doesn't show that they're right.", "quantities": [{"quantity": "the threshold at 0 K of dissociative attachment, with the electron on what is lost, in eV", "methods_and_checks": ["A threshold is the least energy that an electron has to bring for the parts at rest, with no barrier or resonance calculated, and a negative one means that the step gives out energy. Single points in PySCF, in a triple-zeta basis with diffuse functions (quadruple zeta for CCSD(T)), on ωB97X-D3(BJ) structures, with a shared spin–orbit shift and, unless the value is vertical, zero-point energy. A member may never have been made. Each ion has the lowest form that any start reached. Other isomers weren't searched for, and may lie lower. Thresholds of attachment aren't checked against measurements."], "members": [{"member": "e⁻ + BMe2(NC4H8) → BMe(NC4H8) + CH3⁻", "ωB97M-V": 4.43, "PBE0-D3(BJ)": 4.34, "r²SCAN-D4": 4.17, "B2GP-PLYP-D3(BJ)": 4.36, "CCSD(T)": 4.34}, {"member": "e⁻ + AlMe2(NC4H8) → AlMe(NC4H8) + CH3⁻", "ωB97M-V": 3.65, "PBE0-D3(BJ)": 3.5, "r²SCAN-D4": 3.41, "B2GP-PLYP-D3(BJ)": 3.54, "CCSD(T)": 3.52}, {"member": "e⁻ + GaMe2(NC4H8) → GaMe(NC4H8) + CH3⁻", "ωB97M-V": 3.25, "PBE0-D3(BJ)": 3.26, "r²SCAN-D4": 3.15, "B2GP-PLYP-D3(BJ)": 3.28, "CCSD(T)": 3.26}, {"member": "e⁻ + InMe2(NC4H8) → InMe(NC4H8) + CH3⁻", "ωB97M-V": 2.73, "PBE0-D3(BJ)": 2.71, "r²SCAN-D4": 2.57, "B2GP-PLYP-D3(BJ)": 2.71, "CCSD(T)": 2.7}, {"member": "e⁻ + SiMe2(NC4H8) → SiMe(NC4H8) + CH3⁻", "ωB97M-V": 1.89, "PBE0-D3(BJ)": 2.24, "r²SCAN-D4": 2.23, "B2GP-PLYP-D3(BJ)": 2.07, "CCSD(T)": 1.93}], "agreement": {"margin": 0.05, "all methods": {"on_each_member's_sign": {"agree": 5, "disagree": 0}, "on_each_pair's_order": {"agree": 10, "disagree": 0}}, "PBE0-D3(BJ) against ωB97M-V": {"on_each_member's_sign": {"agree": 5, "disagree": 0}, "on_each_pair's_order": {"agree": 10, "disagree": 0}, "mean_difference": 0.02, "mean_absolute_difference_as_percent_of_the_mean_size": 3.9, "mean_absolute_difference_in_changes_between_members_as_percent_of_their_mean_size": 18.3}, "r²SCAN-D4 against ωB97M-V": {"on_each_member's_sign": {"agree": 5, "disagree": 0}, "on_each_pair's_order": {"agree": 10, "disagree": 0}, "mean_difference": -0.084, "mean_absolute_difference_as_percent_of_the_mean_size": 6.9, "mean_absolute_difference_in_changes_between_members_as_percent_of_their_mean_size": 22.3}, "B2GP-PLYP-D3(BJ) against ωB97M-V": {"on_each_member's_sign": {"agree": 5, "disagree": 0}, "on_each_pair's_order": {"agree": 10, "disagree": 0}, "mean_difference": 0.002, "mean_absolute_difference_as_percent_of_the_mean_size": 2.6, "mean_absolute_difference_in_changes_between_members_as_percent_of_their_mean_size": 11.3}, "CCSD(T) against ωB97M-V": {"on_each_member's_sign": {"agree": 5, "disagree": 0}, "on_each_pair's_order": {"agree": 10, "disagree": 0}, "mean_difference": -0.04, "mean_absolute_difference_as_percent_of_the_mean_size": 1.9, "mean_absolute_difference_in_changes_between_members_as_percent_of_their_mean_size": 7.3}}}, {"quantity": "the threshold at 0 K of dissociative ionisation, in eV", "methods_and_checks": ["A threshold is the least energy that an electron has to bring for the parts at rest, with no barrier or resonance calculated, and a negative one means that the step gives out energy. Single points in PySCF, in a triple-zeta basis with diffuse functions (quadruple zeta for CCSD(T)), on ωB97X-D3(BJ) structures, with a shared spin–orbit shift and, unless the value is vertical, zero-point energy. A member may never have been made. Each ion has the lowest form that any start reached. Other isomers weren't searched for, and may lie lower. The check that follows covers only the members that are marked as within it. On 16 measured thresholds of dissociative ionisation (of halomethanes, three hydrides and three carbonyls), ωB97M-V is off by a mean of 0.25 eV (2.1%), which passes the limit of 3% that was set beforehand, as do its trends."], "members": [{"member": "e⁻ + BMe2(NC4H8) → BMe(NC4H8)⁺ + CH3 + 2 e⁻", "ωB97M-V": 9.83, "PBE0-D3(BJ)": 9.82, "r²SCAN-D4": 9.64, "B2GP-PLYP-D3(BJ)": 9.72, "CCSD(T)": 9.91}, {"member": "e⁻ + AlMe2(NC4H8) → AlMe(NC4H8)⁺ + CH3 + 2 e⁻", "ωB97M-V": 9.69, "PBE0-D3(BJ)": 9.62, "r²SCAN-D4": 9.54, "B2GP-PLYP-D3(BJ)": 9.57, "CCSD(T)": 9.73}, {"member": "e⁻ + GaMe2(NC4H8) → GaMe(NC4H8)⁺ + CH3 + 2 e⁻", "ωB97M-V": 9.24, "PBE0-D3(BJ)": 9.13, "r²SCAN-D4": 9.06, "B2GP-PLYP-D3(BJ)": 9.12, "CCSD(T)": 9.31}, {"member": "e⁻ + InMe2(NC4H8) → InMe(NC4H8)⁺ + CH3 + 2 e⁻", "ωB97M-V": 8.79, "PBE0-D3(BJ)": 8.63, "r²SCAN-D4": 8.53, "B2GP-PLYP-D3(BJ)": 8.62, "CCSD(T)": 8.79}, {"member": "e⁻ + SiMe2(NC4H8) → SiMe(NC4H8)⁺ + CH3 + 2 e⁻", "ωB97M-V": 9.42, "PBE0-D3(BJ)": 9.43, "r²SCAN-D4": 9.27, "B2GP-PLYP-D3(BJ)": 9.33, "CCSD(T)": 9.47}], "agreement": {"margin": 0.05, "all methods": {"on_each_member's_sign": {"agree": 5, "disagree": 0}, "on_each_pair's_order": {"agree": 10, "disagree": 0}}, "PBE0-D3(BJ) against ωB97M-V": {"on_each_member's_sign": {"agree": 5, "disagree": 0}, "on_each_pair's_order": {"agree": 10, "disagree": 0}, "mean_difference": -0.068, "mean_absolute_difference_as_percent_of_the_mean_size": 0.8, "mean_absolute_difference_in_changes_between_members_as_percent_of_their_mean_size": 17.4}, "r²SCAN-D4 against ωB97M-V": {"on_each_member's_sign": {"agree": 5, "disagree": 0}, "on_each_pair's_order": {"agree": 10, "disagree": 0}, "mean_difference": -0.186, "mean_absolute_difference_as_percent_of_the_mean_size": 2.0, "mean_absolute_difference_in_changes_between_members_as_percent_of_their_mean_size": 10.3}, "B2GP-PLYP-D3(BJ) against ωB97M-V": {"on_each_member's_sign": {"agree": 5, "disagree": 0}, "on_each_pair's_order": {"agree": 10, "disagree": 0}, "mean_difference": -0.122, "mean_absolute_difference_as_percent_of_the_mean_size": 1.3, "mean_absolute_difference_in_changes_between_members_as_percent_of_their_mean_size": 6.7}, "CCSD(T) against ωB97M-V": {"on_each_member's_sign": {"agree": 5, "disagree": 0}, "on_each_pair's_order": {"agree": 10, "disagree": 0}, "mean_difference": 0.048, "mean_absolute_difference_as_percent_of_the_mean_size": 0.5, "mean_absolute_difference_in_changes_between_members_as_percent_of_their_mean_size": 7.5}}}, {"quantity": "the threshold at 0 K of dissociative attachment, with the electron on what remains, in eV", "methods_and_checks": ["A threshold is the least energy that an electron has to bring for the parts at rest, with no barrier or resonance calculated, and a negative one means that the step gives out energy. Single points in PySCF, in a triple-zeta basis with diffuse functions (quadruple zeta for CCSD(T)), on ωB97X-D3(BJ) structures, with a shared spin–orbit shift and, unless the value is vertical, zero-point energy. A member may never have been made. Each ion has the lowest form that any start reached. Other isomers weren't searched for, and may lie lower. Thresholds of attachment aren't checked against measurements."], "members": [{"member": "e⁻ + BMe2(NC4H8) → BMe(NC4H8)⁻ + CH3", "ωB97M-V": 4.55, "PBE0-D3(BJ)": 4.51, "r²SCAN-D4": 4.29, "B2GP-PLYP-D3(BJ)": 4.48, "CCSD(T)": 4.36}, {"member": "e⁻ + AlMe2(NC4H8) → AlMe(NC4H8)⁻ + CH3", "ωB97M-V": 2.6, "PBE0-D3(BJ)": 2.5, "r²SCAN-D4": 2.4, "B2GP-PLYP-D3(BJ)": 2.55, "CCSD(T)": 2.47}, {"member": "e⁻ + GaMe2(NC4H8) → GaMe(NC4H8)⁻ + CH3", "ωB97M-V": 1.99, "PBE0-D3(BJ)": 1.98, "r²SCAN-D4": 1.8, "B2GP-PLYP-D3(BJ)": 2.0, "CCSD(T)": 1.97}, {"member": "e⁻ + InMe2(NC4H8) → InMe(NC4H8)⁻ + CH3", "ωB97M-V": 1.13, "PBE0-D3(BJ)": 1.07, "r²SCAN-D4": 0.85, "B2GP-PLYP-D3(BJ)": 1.03, "CCSD(T)": 1.04}, {"member": "e⁻ + SiMe2(NC4H8) → SiMe(NC4H8)⁻ + CH3", "ωB97M-V": 2.17, "PBE0-D3(BJ)": 2.18, "r²SCAN-D4": 2.03, "B2GP-PLYP-D3(BJ)": 2.18, "CCSD(T)": 2.09}], "agreement": {"margin": 0.05, "all methods": {"on_each_member's_sign": {"agree": 5, "disagree": 0}, "on_each_pair's_order": {"agree": 10, "disagree": 0}}, "PBE0-D3(BJ) against ωB97M-V": {"on_each_member's_sign": {"agree": 5, "disagree": 0}, "on_each_pair's_order": {"agree": 10, "disagree": 0}, "mean_difference": -0.04, "mean_absolute_difference_as_percent_of_the_mean_size": 1.8, "mean_absolute_difference_in_changes_between_members_as_percent_of_their_mean_size": 3.6}, "r²SCAN-D4 against ωB97M-V": {"on_each_member's_sign": {"agree": 5, "disagree": 0}, "on_each_pair's_order": {"agree": 10, "disagree": 0}, "mean_difference": -0.214, "mean_absolute_difference_as_percent_of_the_mean_size": 8.6, "mean_absolute_difference_in_changes_between_members_as_percent_of_their_mean_size": 4.7}, "B2GP-PLYP-D3(BJ) against ωB97M-V": {"on_each_member's_sign": {"agree": 5, "disagree": 0}, "on_each_pair's_order": {"agree": 10, "disagree": 0}, "mean_difference": -0.04, "mean_absolute_difference_as_percent_of_the_mean_size": 1.9, "mean_absolute_difference_in_changes_between_members_as_percent_of_their_mean_size": 4.0}, "CCSD(T) against ωB97M-V": {"on_each_member's_sign": {"agree": 5, "disagree": 0}, "on_each_pair's_order": {"agree": 10, "disagree": 0}, "mean_difference": -0.102, "mean_absolute_difference_as_percent_of_the_mean_size": 4.1, "mean_absolute_difference_in_changes_between_members_as_percent_of_their_mean_size": 5.2}}}]}